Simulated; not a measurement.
{"formula": "CsRb2ZnF6", "space_group": "P2_1/c", "property": "magnetic ordering temperature, exchange couplings and magnons", "method": {"name": "r²SCAN linear response, with a classical Monte Carlo", "program": "The DFT code and UppASD 6.0.2", "known_error": "Our tests had too few crystals with such spins to give its error, but a weak ferromagnet's temperature can be over ten times too high."}, "notes": ["These values belong to the calculated collinear order, which may well not be the real one, and another order would have others.", "The spins are turned slightly, with all the electrons free to relax, and the energy is mapped on E = −Σ J e·e over pairs of unit vectors, so a positive J favours parallel spins.", "The response is on a k-mesh of 256 points, with 212 empty bands and a smearing of 0.1 eV.", "The Curie–Weiss temperature is much rougher than an ordering temperature, and can have the wrong sign where couplings compete.", "An element's sites are numbered as they come in the structure.", "The remaining notes are on the crystal's structure and ground state.", "Without a U, r²SCAN can turn an insulating oxide or halide with moments into a metal.", "r²SCAN can give a metal moments that are too large, or that the real one lacks, and can choose the wrong order."], "caution": "Some of these results are doubtful; see the notes after them.", "structure": {"cell": {"a": 6.399, "b": 6.705, "c": 11.073, "beta": 124.98}, "sites": [["Cs", "2a", 0, 0, 0], ["Rb", "4e", 0.2641, 0.045, 0.7476], ["Zn", "2d", 0.5, 0, 0.5], ["F", "4e", 0.2055, 0.0559, 0.3038], ["F", "4e", 0.2951, 0.6651, 0.0358], ["F", "4e", 0.4142, 0.237, 0.5738]], "relaxed_in": "r²SCAN", "starting_structure": "a calculated one from the Alexandria database"}, "values": {"curie_temperature_K": null}, "ground_state": {"method": "r²SCAN", "program": "dft", "energy_above_hull_meV_per_atom": 39, "magnetic_order": "ferromagnetic", "kind_of_order_is_decided_in_this_method": false}, "notes_on_the_results": {"notes": ["None of the figures below is given as a value, since its spins lie on molecules or small clusters, whose atoms turn together, and the model takes each atom for a spin of its own.", "An oxide or a halide without a gap is often a false metal, whose couplings can be far from the real crystal's.", "In this calculation it is a metal. Its spins are Zn 0.82 and F2 0.09 μB, with what they induce around them. The moment on F1 (0.13 μB) counts as induced, and not as a spin.", "The chief couplings in meV, each with the first atom's number of such neighbours: Zn–F2 +50.1 (2 at 1.92 Å), +0.12 (2 at 5.04 Å); F2–F2 +14.4 (1 at 3.85 Å), 0.00 (1 at 4.05 Å), +2.7 (1 at 5.62 Å); Zn–Zn +2.6 (2 at 9.07 Å). They are chosen by strength, number and nearness, and the strongest left out is Zn–Zn +2.7 (2 at 9.27 Å), 0.0 (2 at 9.27 Å).", "All of one atom's couplings add up to: Zn +110, F2 +67.5 meV. The model fades them out between 7 and 14 Å, and each sum is of the faded ones, though the chief couplings are given whole.", "In the model this order is stable against every small turn, so no spiral, canting or other order lies lower.", "In a classical Monte Carlo (UppASD) it orders at 42 K, against 327 K in mean field. Moments this small change their size as they turn, which the model leaves out, so the temperatures may be wrong by a factor of two or more. The Curie–Weiss temperature is +120 K.", "Magnons, by UppASD's linear spin-wave theory without anisotropy: their band is 1880 meV wide, and the stiffness D of ħω = Dq² is 392 meV Å², the geometric mean of three principal values that run from 280 to 490. That is an exchange stiffness A of 0.81 pJ/m. The higher magnons would be broadened by the electrons' spin flips. The model holds these small moments at a fixed size, so its magnons may be far off.", "The remaining notes are on the crystal's structure and ground state.", "The magnetic order is undecided, since the lowest states are too close to rank with confidence."]}, "run_times": {"this_property": ["r²SCAN single point (20 atoms, 36 k-points, spin-polarised, light settings): 11 s on 16 vCPUs (Intel Xeon).", "r²SCAN single point with exchange couplings (20 atoms, 256 k-points, spin-polarised): 97 min on 16 vCPUs (Intel Xeon).", "UppASD, classical Heisenberg Monte Carlo temperature scan with the model's ground state and spin waves (6 spins and 522 couplings per cell, supercells of some thousands of spins): 15 s on 16 vCPUs (AMD EPYC).", "Together these used 26 vCPU-hours."]}}